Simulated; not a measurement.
{"material": "amorphous PrYO₃ on 4H-SiC", "family": "amorphous insulators on GaN and silicon carbide", "design": {"channel": "4H-SiC", "host": "Y", "guest": "Pr", "share": 0.5, "nitrogen": 0}, "what": "one periodic stack of amorphous PrYO₃ and 4H-SiC(0001), with two interfaces", "formula": "Pr18Y18C120H24O66Si120", "method": "Quenched from the melt with the learned potential PET-MAD, and partly relaxed in r²SCAN (our DFT code) with the channel's inner planes held. The barriers use this stack's line-up, HSE06 edges for the channel, and dielectric-dependent PBE0 edges for the vibrating glass. The channel is two mirrored halves, whose backs are capped with hydrogen and face each other across a gap.", "check_against_measurements": {"summary": "Barriers for holes were compared with 18 photoemission values from three groups, mostly of simple oxides on GaN. A change of insulator within one group's values was 0.63 eV off, against 1.03 eV for predicting no change, but among the metal oxides alone it was hardly better than predicting no change. Barriers for electrons failed the same check (1.6 eV off, no better than no change), and oxynitrides, the interface's own dipole and the other properties are unchecked.", "properties": {"barrier for holes": {"bar": "missed, with an error in a change of 0.63 eV, where 0.5 was allowed and predicting no change gives 1.03", "least_change_taken_as_resolved": "0.65 eV"}}, "failed": {"barrier for electrons": "an error in a change of 1.63 eV, against a bar of 0.50 and 1.60 for predicting no change"}}, "known_limit": "Against 12 measured cases on GaN and SiC, ten of this method's conduction edges were within about 0.8 eV, as often high as low. MgO's was about 3 eV too low, and that of an oxide of Al and Ti 1.5 eV too high. So a change in the barrier for electrons between insulators was no better than predicting none. Where our DFT code holds a lanthanide's 4f shell in the core, it uses pslibrary's PAW files with an added f projector. That projector was set by agreement with VASP, so a repeat in VASP isn't wholly independent.", "caveats": ["The learned potential treated Pr as La. DFT has Pr with its 4f shell in the core, so the edges leave out any 4f levels.", "By our own rule, a cell is partly crystallised if its cations' strongest Bragg peak is over half a perfect crystal's. Glassy ones have 0.15 to 0.4 of it, and some lie between.", "The hybrid's gaps of these glasses can miss those of real films by about 2 eV either way. Silica's is 9.9 eV against a measured 8.9 (Afanas'ev and Stesmans, 2000), and MgO's barriers on GaN are 2.3 eV for holes and 0.1 for electrons, against a measured 1.2 and 2.8 (Supardan and colleagues, 2019)."], "quench_ps": 14.4, "partly_crystallised": false, "strongest_bragg_peak_of_the_cations": 0.407, "barriers_ev": {"electrons": -0.697, "holes": 2.943}, "r2scan_gap_at_one_k_point_ev": 1.67, "largest_force_left_ev_angstrom": 0.648, "structure_from_learned_potential": {"lattice_angstrom": [[9.228, 5.328, 0.0], [-9.228, 5.328, 0.0], [0.0, 0.0, 45.889]], "sites_fractional": [["Si", 0.9979, 0.5025, 0.5974], ["Si", 0.1613, 0.8321, 0.5988], ["Si", 0.9951, 0.9972, 0.5985], ["Si", 0.1661, 0.3332, 0.5968], ["Si", 0.332, 0.6651, 0.5977], ["Si", 0.3311, 0.165, 0.5986], ["Si", 0.5008, 0.4956, 0.5972], ["Si", 0.6631, 0.8308, 0.5978], ["Si", 0.5005, 0.9992, 0.5982], ["Si", 0.6687, 0.3313, 0.5966], ["Si", 0.8275, 0.6616, 0.5972], ["Si", 0.8371, 0.1716, 0.5966], ["C", 0.1666, 0.6682, 0.5841], ["C", 0.3315, 0.9985, 0.585], ["C", 0.1638, 0.1639, 0.5843], ["C", 0.3343, 0.4994, 0.584], ["C", 0.4978, 0.8318, 0.5839], ["C", 0.4986, 0.3292, 0.5836], ["C", 0.6635, 0.6651, 0.5834], ["C", 0.8311, 0.999, 0.5842], ["C", 0.6663, 0.1641, 0.5833], ["C", 0.8319, 0.499, 0.5829], ["C", 0.9962, 0.8317, 0.5842], ["C", 0.0023, 0.3372, 0.5829], ["Si", 0.1668, 0.6673, 0.5428], ["Si", 0.333, 0.9997, 0.5431], ["Si", 0.166, 0.1658, 0.5428], ["Si", 0.3336, 0.5002, 0.5426], ["Si", 0.4995, 0.8331, 0.5426], ["Si", 0.4995, 0.3324, 0.5425], ["Si", 0.666, 0.6664, 0.5424], ["Si", 0.8329, 0.9995, 0.5427], ["Si", 0.6663, 0.1659, 0.5424], ["Si", 0.8331, 0.4999, 0.5422], ["Si", 0.9994, 0.8332, 0.5428], ["Si", 0.0004, 0.3343, 0.5422], ["C", 0.1667, 0.5, 0.5287], ["C", 0.3333, 0.8333, 0.5287], ["C", 0.1667, 1.0, 0.5287], ["C", 0.3333, 0.3333, 0.5287], ["C", 0.5, 0.6667, 0.5287], ["C", 0.5, 0.1667, 0.5287], ["C", 0.6667, 0.5, 0.5287], ["C", 0.8333, 0.8333, 0.5287], ["C", 0.6667, 1.0, 0.5287], ["C", 0.8333, 0.3333, 0.5287], ["C", 0.0, 0.6667, 0.5287], ["C", 0.0, 0.1667, 0.5287], ["Si", 0.1667, 0.5, 0.4874], ["Si", 0.3333, 0.8333, 0.4874], ["Si", 0.1667, 1.0, 0.4874], ["Si", 0.3333, 0.3333, 0.4874], ["Si", 0.5, 0.6667, 0.4874], ["Si", 0.5, 0.1667, 0.4874], ["Si", 0.6667, 0.5, 0.4874], ["Si", 0.8333, 0.8333, 0.4874], ["Si", 0.6667, 1.0, 0.4874], ["Si", 0.8333, 0.3333, 0.4874], ["Si", 0.0, 0.6667, 0.4874], ["Si", 0.0, 0.1667, 0.4874], ["C", 0.1667, 0.6667, 0.4737], ["C", 0.3333, 0.0, 0.4737], ["C", 0.1667, 0.1667, 0.4737], ["C", 0.3333, 0.5, 0.4737], ["C", 0.5, 0.8333, 0.4737], ["C", 0.5, 0.3333, 0.4737], ["C", 0.6667, 0.6667, 0.4737], ["C", 0.8333, 0.0, 0.4737], ["C", 0.6667, 0.1667, 0.4737], ["C", 0.8333, 0.5, 0.4737], ["C", 0.0, 0.8333, 0.4737], ["C", 0.0, 0.3333, 0.4737], ["Si", 0.1667, 0.6667, 0.4326], ["Si", 0.3333, 0.0, 0.4326], ["Si", 0.1667, 0.1667, 0.4326], ["Si", 0.3333, 0.5, 0.4326], ["Si", 0.5, 0.8333, 0.4326], ["Si", 0.5, 0.3333, 0.4326], ["Si", 0.6667, 0.6667, 0.4326], ["Si", 0.8333, 0.0, 0.4326], ["Si", 0.6667, 0.1667, 0.4326], ["Si", 0.8333, 0.5, 0.4326], ["Si", 0.0, 0.8333, 0.4326], ["Si", 0.0, 0.3333, 0.4326], ["C", 1.0, 0.5, 0.419], ["C", 0.1667, 0.8333, 0.419], ["C", 0.0, 0.0, 0.419], ["C", 0.1667, 0.3333, 0.419], ["C", 0.3333, 0.6667, 0.419], ["C", 0.3333, 0.1667, 0.419], ["C", 0.5, 0.5, 0.419], ["C", 0.6667, 0.8333, 0.419], ["C", 0.5, 1.0, 0.419], ["C", 0.6667, 0.3333, 0.419], ["C", 0.8333, 0.6667, 0.419], ["C", 0.8333, 0.1667, 0.419], ["Si", 1.0, 0.5, 0.3777], ["Si", 0.1667, 0.8333, 0.3777], ["Si", 0.0, 0.0, 0.3777], ["Si", 0.1667, 0.3333, 0.3777], ["Si", 0.3333, 0.6667, 0.3777], ["Si", 0.3333, 0.1667, 0.3777], ["Si", 0.5, 0.5, 0.3777], ["Si", 0.6667, 0.8333, 0.3777], ["Si", 0.5, 1.0, 0.3777], ["Si", 0.6667, 0.3333, 0.3777], ["Si", 0.8333, 0.6667, 0.3777], ["Si", 0.8333, 0.1667, 0.3777], ["C", 0.1667, 0.6667, 0.364], ["C", 0.3333, 0.0, 0.364], ["C", 0.1667, 0.1667, 0.364], ["C", 0.3333, 0.5, 0.364], ["C", 0.5, 0.8333, 0.364], ["C", 0.5, 0.3333, 0.364], ["C", 0.6667, 0.6667, 0.364], ["C", 0.8333, 0.0, 0.364], ["C", 0.6667, 0.1667, 0.364], ["C", 0.8333, 0.5, 0.364], ["C", 0.0, 0.8333, 0.364], ["C", 0.0, 0.3333, 0.364], ["H", 0.1667, 0.6667, 0.3406], ["H", 0.3333, 0.0, 0.3406], ["H", 0.1667, 0.1667, 0.3406], ["H", 0.3333, 0.5, 0.3406], ["H", 0.5, 0.8333, 0.3406], ["H", 0.5, 0.3333, 0.3406], ["H", 0.6667, 0.6667, 0.3406], ["H", 0.8333, 0.0, 0.3406], ["H", 0.6667, 0.1667, 0.3406], ["H", 0.8333, 0.5, 0.3406], ["H", 0.0, 0.8333, 0.3406], ["H", 0.0, 0.3333, 0.3406], ["Si", 0.9993, 0.503, 0.0006], ["Si", 0.1671, 0.8367, 0.9993], ["Si", 0.9987, 0.0056, 0.9994], ["Si", 0.1663, 0.3359, 0.0012], ["Si", 0.3316, 0.6658, 0.9994], ["Si", 0.3359, 0.1688, 0.9998], ["Si", 0.498, 0.5008, 0.0005], ["Si", 0.6666, 0.8377, 0.999], ["Si", 0.5016, 0.0025, 0.9988], ["Si", 0.6688, 0.3379, 0.0002], ["Si", 0.8323, 0.6703, 0.9981], ["Si", 0.8362, 0.1741, 0.0017], ["C", 0.167, 0.6698, 0.0133], ["C", 0.3347, 0.0016, 0.0131], ["C", 0.1681, 0.1687, 0.0134], ["C", 0.333, 0.502, 0.0143], ["C", 0.4987, 0.8347, 0.0128], ["C", 0.5009, 0.3353, 0.0139], ["C", 0.6669, 0.6699, 0.0127], ["C", 0.8324, 0.0032, 0.0138], ["C", 0.6655, 0.169, 0.0137], ["C", 0.8336, 0.5051, 0.0135], ["C", 0.9994, 0.8365, 0.0124], ["C", 0.0022, 0.3387, 0.0149], ["Si", 0.1669, 0.6674, 0.0546], ["Si", 0.3337, 0.0001, 0.0545], ["Si", 0.1669, 0.1667, 0.0547], ["Si", 0.3333, 0.5006, 0.0551], ["Si", 0.4998, 0.8337, 0.0544], ["Si", 0.5001, 0.3335, 0.0549], ["Si", 0.6671, 0.6674, 0.0544], ["Si", 0.833, 0.0001, 0.0548], ["Si", 0.6659, 0.1667, 0.0548], ["Si", 0.8333, 0.5012, 0.0547], ["Si", 0.9996, 0.8336, 0.0542], ["Si", 0.0006, 0.3344, 0.0554], ["C", 0.1667, 0.5, 0.0685], ["C", 0.3333, 0.8333, 0.0685], ["C", 0.1667, 1.0, 0.0685], ["C", 0.3333, 0.3333, 0.0685], ["C", 0.5, 0.6667, 0.0685], ["C", 0.5, 0.1667, 0.0685], ["C", 0.6667, 0.5, 0.0685], ["C", 0.8333, 0.8333, 0.0685], ["C", 0.6667, 1.0, 0.0685], ["C", 0.8333, 0.3333, 0.0685], ["C", 0.0, 0.6667, 0.0685], ["C", 0.0, 0.1667, 0.0685], ["Si", 0.1667, 0.5, 0.1097], ["Si", 0.3333, 0.8333, 0.1097], ["Si", 0.1667, 1.0, 0.1097], ["Si", 0.3333, 0.3333, 0.1097], ["Si", 0.5, 0.6667, 0.1097], ["Si", 0.5, 0.1667, 0.1097], ["Si", 0.6667, 0.5, 0.1097], ["Si", 0.8333, 0.8333, 0.1097], ["Si", 0.6667, 1.0, 0.1097], ["Si", 0.8333, 0.3333, 0.1097], ["Si", 0.0, 0.6667, 0.1097], ["Si", 0.0, 0.1667, 0.1097], ["C", 0.1667, 0.6667, 0.1235], ["C", 0.3333, 0.0, 0.1235], ["C", 0.1667, 0.1667, 0.1235], ["C", 0.3333, 0.5, 0.1235], ["C", 0.5, 0.8333, 0.1235], ["C", 0.5, 0.3333, 0.1235], ["C", 0.6667, 0.6667, 0.1235], ["C", 0.8333, 0.0, 0.1235], ["C", 0.6667, 0.1667, 0.1235], ["C", 0.8333, 0.5, 0.1235], ["C", 0.0, 0.8333, 0.1235], ["C", 0.0, 0.3333, 0.1235], ["Si", 0.1667, 0.6667, 0.1646], ["Si", 0.3333, 0.0, 0.1646], ["Si", 0.1667, 0.1667, 0.1646], ["Si", 0.3333, 0.5, 0.1646], ["Si", 0.5, 0.8333, 0.1646], ["Si", 0.5, 0.3333, 0.1646], ["Si", 0.6667, 0.6667, 0.1646], ["Si", 0.8333, 0.0, 0.1646], ["Si", 0.6667, 0.1667, 0.1646], ["Si", 0.8333, 0.5, 0.1646], ["Si", 0.0, 0.8333, 0.1646], ["Si", 0.0, 0.3333, 0.1646], ["C", 1.0, 0.5, 0.1782], ["C", 0.1667, 0.8333, 0.1782], ["C", 0.0, 0.0, 0.1782], ["C", 0.1667, 0.3333, 0.1782], ["C", 0.3333, 0.6667, 0.1782], ["C", 0.3333, 0.1667, 0.1782], ["C", 0.5, 0.5, 0.1782], ["C", 0.6667, 0.8333, 0.1782], ["C", 0.5, 1.0, 0.1782], ["C", 0.6667, 0.3333, 0.1782], ["C", 0.8333, 0.6667, 0.1782], ["C", 0.8333, 0.1667, 0.1782], ["Si", 1.0, 0.5, 0.2195], ["Si", 0.1667, 0.8333, 0.2195], ["Si", 0.0, 0.0, 0.2195], ["Si", 0.1667, 0.3333, 0.2195], ["Si", 0.3333, 0.6667, 0.2195], ["Si", 0.3333, 0.1667, 0.2195], ["Si", 0.5, 0.5, 0.2195], ["Si", 0.6667, 0.8333, 0.2195], ["Si", 0.5, 1.0, 0.2195], ["Si", 0.6667, 0.3333, 0.2195], ["Si", 0.8333, 0.6667, 0.2195], ["Si", 0.8333, 0.1667, 0.2195], ["C", 0.1667, 0.6667, 0.2332], ["C", 0.3333, 0.0, 0.2332], ["C", 0.1667, 0.1667, 0.2332], ["C", 0.3333, 0.5, 0.2332], ["C", 0.5, 0.8333, 0.2332], ["C", 0.5, 0.3333, 0.2332], ["C", 0.6667, 0.6667, 0.2332], ["C", 0.8333, 0.0, 0.2332], ["C", 0.6667, 0.1667, 0.2332], ["C", 0.8333, 0.5, 0.2332], ["C", 0.0, 0.8333, 0.2332], ["C", 0.0, 0.3333, 0.2332], ["H", 0.1667, 0.6667, 0.2565], ["H", 0.3333, 0.0, 0.2565], ["H", 0.1667, 0.1667, 0.2565], ["H", 0.3333, 0.5, 0.2565], ["H", 0.5, 0.8333, 0.2565], ["H", 0.5, 0.3333, 0.2565], ["H", 0.6667, 0.6667, 0.2565], ["H", 0.8333, 0.0, 0.2565], ["H", 0.6667, 0.1667, 0.2565], ["H", 0.8333, 0.5, 0.2565], ["H", 0.0, 0.8333, 0.2565], ["H", 0.0, 0.3333, 0.2565], ["O", 0.3897, 0.396, 0.7907], ["Y", 0.7782, 0.4946, 0.7299], ["Y", 0.3168, 0.8137, 0.9343], ["O", 0.1815, 0.5598, 0.7894], ["Pr", 0.5065, 0.6324, 0.6676], ["Pr", 0.9199, 0.2836, 0.8624], ["O", 0.8289, 0.6699, 0.9615], ["Pr", 0.7343, 0.0251, 0.8005], ["O", 0.1715, 0.8421, 0.9632], ["O", 0.4942, 0.9429, 0.693], ["O", 0.3988, 0.9969, 0.9053], ["Pr", 0.5333, 0.0424, 0.736], ["O", 0.6649, 0.8424, 0.9632], ["O", 0.0932, 0.64, 0.9104], ["O", 0.2879, 0.8288, 0.7532], ["O", 0.8523, 0.1882, 0.6316], ["O", 0.818, 0.6274, 0.8948], ["O", 0.7803, 0.821, 0.7912], ["O", 0.1431, 0.9887, 0.6926], ["O", 0.6732, 0.3272, 0.6318], ["Y", 0.7318, 0.8074, 0.7367], ["O", 0.4873, 0.4947, 0.9652], ["O", 0.5025, 0.0228, 0.8009], ["Y", 0.0381, 0.6917, 0.8647], ["O", 0.4931, 0.7573, 0.82], ["O", 0.1685, 0.3349, 0.6326], ["O", 0.6556, 0.8263, 0.6337], ["Y", 0.121, 0.4594, 0.9326], ["O", 0.7198, 0.054, 0.8544], ["Pr", 0.6013, 0.6575, 0.9285], ["O", 0.3368, 0.3613, 0.6856], ["O", 0.1677, 0.3404, 0.9656], ["Pr", 0.1435, 0.3148, 0.7966], ["O", 0.5795, 0.582, 0.8493], ["O", 0.6762, 0.3442, 0.9645], ["O", 0.1516, 0.8313, 0.6348], ["O", 0.4012, 0.1669, 0.7424], ["O", 0.3276, 0.1695, 0.6347], ["Pr", 0.9264, 0.5038, 0.7943], ["Y", 0.9214, 0.2596, 0.7326], ["Y", 0.156, 0.1694, 0.6646], ["O", 0.0323, 0.8962, 0.8594], ["O", 0.166, 0.3634, 0.7443], ["Y", 0.5237, 0.1914, 0.9323], ["O", 0.7532, 0.025, 0.7464], ["O", 0.4525, 0.2152, 0.8483], ["O", 0.9932, 0.0127, 0.964], ["O", 0.1921, 0.1281, 0.9071], ["O", 0.5029, 0.0034, 0.9623], ["O", 0.7198, 0.2937, 0.9016], ["Pr", 0.1564, 0.9449, 0.7401], ["O", 0.3315, 0.6619, 0.6341], ["O", 0.8153, 0.6541, 0.6324], ["Y", 0.3134, 0.3187, 0.9348], ["O", 0.5224, 0.387, 0.9118], ["Y", 0.5618, 0.6183, 0.7989], ["Pr", 0.4005, 0.3932, 0.7336], ["O", 0.6868, 0.4557, 0.7744], ["Y", 0.0014, 0.9082, 0.8108], ["Pr", 0.9258, 0.797, 0.6682], ["O", 0.8701, 0.4729, 0.8463], ["Pr", 0.7705, 0.0583, 0.9298], ["Y", 0.3185, 0.8292, 0.661], ["Pr", 0.7519, 0.8405, 0.8635], ["Y", 0.0908, 0.4372, 0.6621], ["O", 0.9841, 0.4976, 0.7404], ["Pr", 0.726, 0.0346, 0.6658], ["O", 0.3225, 0.658, 0.9635], ["O", 0.3243, 0.5087, 0.9091], ["Pr", 0.2052, 0.1667, 0.8611], ["O", 0.8967, 0.2685, 0.7881], ["O", 0.9821, 0.2649, 0.907], ["O", 0.9063, 0.7511, 0.7322], ["O", 0.9904, 0.9951, 0.635], ["O", 0.5021, 0.9931, 0.6341], ["O", 0.1852, 0.3817, 0.8487], ["O", 0.539, 0.7954, 0.8899], ["Y", 0.3028, 0.7829, 0.8032], ["O", 0.846, 0.1931, 0.9669], ["Y", 0.3699, 0.6047, 0.8635], ["Y", 0.2221, 0.6008, 0.7391], ["O", 0.9842, 0.2276, 0.6884], ["Pr", 0.4584, 0.2216, 0.795], ["Y", 0.8395, 0.5043, 0.9327], ["Y", 0.6462, 0.4265, 0.8708], ["O", 0.2403, 0.625, 0.6909], ["O", 0.9951, 0.5033, 0.9649], ["O", 0.5072, 0.648, 0.7498], ["O", 0.9708, 0.09, 0.8289], ["O", 0.2708, 0.751, 0.8538], ["O", 0.8248, 0.8935, 0.9092], ["Pr", 0.0316, 0.9013, 0.9277], ["O", 0.999, 0.5121, 0.6327], ["O", 0.5068, 0.4871, 0.6331], ["O", 0.7338, 0.832, 0.6902], ["O", 0.3474, 0.1729, 0.9639], ["Pr", 0.5306, 0.3083, 0.6657], ["O", 0.1854, 0.0747, 0.7884], ["Pr", 0.4825, 0.9921, 0.8608], ["O", 0.0689, 0.743, 0.8114], ["O", 0.6262, 0.5104, 0.7006], ["O", 0.722, 0.267, 0.7166]]}, "structure_after_r2scan": {"lattice_angstrom": [[9.228, 5.328, 0.0], [-9.228, 5.328, 0.0], [0.0, 0.0, 45.889]], "sites_fractional": [["Si", 0.9996, 0.5035, 0.5974], ["Si", 0.1602, 0.8312, 0.5971], ["Si", 0.996, 0.9965, 0.5987], ["Si", 0.1679, 0.3333, 0.5974], ["Si", 0.3319, 0.6703, 0.5975], ["Si", 0.336, 0.1668, 0.5984], ["Si", 0.4998, 0.5017, 0.5964], ["Si", 0.6629, 0.8309, 0.5975], ["Si", 0.5033, 0.0011, 0.5975], ["Si", 0.6725, 0.3303, 0.5962], ["Si", 0.8257, 0.6582, 0.597], ["Si", 0.8383, 0.1724, 0.5974], ["C", 0.1661, 0.6685, 0.5834], ["C", 0.333, 0.9992, 0.5847], ["C", 0.1662, 0.1642, 0.585], ["C", 0.3323, 0.5016, 0.5841], ["C", 0.4991, 0.8333, 0.5834], ["C", 0.5018, 0.3335, 0.5842], ["C", 0.665, 0.6667, 0.5831], ["C", 0.8326, 0.0002, 0.5848], ["C", 0.6685, 0.1639, 0.5828], ["C", 0.8336, 0.4989, 0.5826], ["C", 0.9942, 0.8305, 0.5841], ["C", 0.0035, 0.3368, 0.5836], ["Si", 0.1666, 0.667, 0.5424], ["Si", 0.3333, 0.9999, 0.5429], ["Si", 0.1662, 0.1658, 0.543], ["Si", 0.3329, 0.5005, 0.5425], ["Si", 0.4997, 0.8333, 0.5424], ["Si", 0.5003, 0.3332, 0.5427], ["Si", 0.6664, 0.6668, 0.5422], ["Si", 0.8331, 0.9999, 0.5429], ["Si", 0.6669, 0.1656, 0.5422], ["Si", 0.8336, 0.4999, 0.542], ["Si", 0.9986, 0.8328, 0.5427], ["Si", 0.0007, 0.3342, 0.5425], ["C", 0.1667, 0.5, 0.5287], ["C", 0.3333, 0.8333, 0.5287], ["C", 0.1667, 1.0, 0.5287], ["C", 0.3333, 0.3333, 0.5287], ["C", 0.5, 0.6667, 0.5287], ["C", 0.5, 0.1667, 0.5287], ["C", 0.6667, 0.5, 0.5287], ["C", 0.8333, 0.8333, 0.5287], ["C", 0.6667, 1.0, 0.5287], ["C", 0.8333, 0.3333, 0.5287], ["C", 0.0, 0.6667, 0.5287], ["C", 0.0, 0.1667, 0.5287], ["Si", 0.1667, 0.5, 0.4874], ["Si", 0.3333, 0.8333, 0.4874], ["Si", 0.1667, 1.0, 0.4874], ["Si", 0.3333, 0.3333, 0.4874], ["Si", 0.5, 0.6667, 0.4874], ["Si", 0.5, 0.1667, 0.4874], ["Si", 0.6667, 0.5, 0.4874], ["Si", 0.8333, 0.8333, 0.4874], ["Si", 0.6667, 1.0, 0.4874], ["Si", 0.8333, 0.3333, 0.4874], ["Si", 0.0, 0.6667, 0.4874], ["Si", 0.0, 0.1667, 0.4874], ["C", 0.1667, 0.6667, 0.4737], ["C", 0.3333, 0.0, 0.4737], ["C", 0.1667, 0.1667, 0.4737], ["C", 0.3333, 0.5, 0.4737], ["C", 0.5, 0.8333, 0.4737], ["C", 0.5, 0.3333, 0.4737], ["C", 0.6667, 0.6667, 0.4737], ["C", 0.8333, 0.0, 0.4737], ["C", 0.6667, 0.1667, 0.4737], ["C", 0.8333, 0.5, 0.4737], ["C", 0.0, 0.8333, 0.4737], ["C", 0.0, 0.3333, 0.4737], ["Si", 0.1667, 0.6667, 0.4326], ["Si", 0.3333, 0.0, 0.4326], ["Si", 0.1667, 0.1667, 0.4326], ["Si", 0.3333, 0.5, 0.4326], ["Si", 0.5, 0.8333, 0.4326], ["Si", 0.5, 0.3333, 0.4326], ["Si", 0.6667, 0.6667, 0.4326], ["Si", 0.8333, 0.0, 0.4326], ["Si", 0.6667, 0.1667, 0.4326], ["Si", 0.8333, 0.5, 0.4326], ["Si", 0.0, 0.8333, 0.4326], ["Si", 0.0, 0.3333, 0.4326], ["C", 1.0, 0.5, 0.419], ["C", 0.1667, 0.8333, 0.419], ["C", 0.0, 0.0, 0.419], ["C", 0.1667, 0.3333, 0.419], ["C", 0.3333, 0.6667, 0.419], ["C", 0.3333, 0.1667, 0.419], ["C", 0.5, 0.5, 0.419], ["C", 0.6667, 0.8333, 0.419], ["C", 0.5, 1.0, 0.419], ["C", 0.6667, 0.3333, 0.419], ["C", 0.8333, 0.6667, 0.419], ["C", 0.8333, 0.1667, 0.419], ["Si", 1.0, 0.5, 0.3777], ["Si", 0.1667, 0.8333, 0.3777], ["Si", 0.0, 0.0, 0.3777], ["Si", 0.1667, 0.3333, 0.3777], ["Si", 0.3333, 0.6667, 0.3777], ["Si", 0.3333, 0.1667, 0.3777], ["Si", 0.5, 0.5, 0.3777], ["Si", 0.6667, 0.8333, 0.3777], ["Si", 0.5, 1.0, 0.3777], ["Si", 0.6667, 0.3333, 0.3777], ["Si", 0.8333, 0.6667, 0.3777], ["Si", 0.8333, 0.1667, 0.3777], ["C", 0.1667, 0.6667, 0.364], ["C", 0.3333, 0.0, 0.364], ["C", 0.1667, 0.1667, 0.364], ["C", 0.3333, 0.5, 0.364], ["C", 0.5, 0.8333, 0.364], ["C", 0.5, 0.3333, 0.364], ["C", 0.6667, 0.6667, 0.364], ["C", 0.8333, 0.0, 0.364], ["C", 0.6667, 0.1667, 0.364], ["C", 0.8333, 0.5, 0.364], ["C", 0.0, 0.8333, 0.364], ["C", 0.0, 0.3333, 0.364], ["H", 0.1667, 0.6667, 0.3406], ["H", 0.3333, 0.0, 0.3406], ["H", 0.1667, 0.1667, 0.3406], ["H", 0.3333, 0.5, 0.3406], ["H", 0.5, 0.8333, 0.3406], ["H", 0.5, 0.3333, 0.3406], ["H", 0.6667, 0.6667, 0.3406], ["H", 0.8333, 0.0, 0.3406], ["H", 0.6667, 0.1667, 0.3406], ["H", 0.8333, 0.5, 0.3406], ["H", 0.0, 0.8333, 0.3406], ["H", 0.0, 0.3333, 0.3406], ["Si", 0.9988, 0.5001, 0.0007], ["Si", 0.1653, 0.8347, 0.0002], ["Si", 0.9971, 0.0019, 0.9989], ["Si", 0.1632, 0.3321, 0.0005], ["Si", 0.3321, 0.6639, 0.9999], ["Si", 0.335, 0.1657, 0.9997], ["Si", 0.495, 0.4952, 0.9998], ["Si", 0.665, 0.8375, 0.9991], ["Si", 0.4982, 0.0, 0.0002], ["Si", 0.6659, 0.336, 0.0006], ["Si", 0.831, 0.6672, 0.9977], ["Si", 0.8292, 0.1716, 0.0014], ["C", 0.1665, 0.6676, 0.0133], ["C", 0.3317, 0.9993, 0.0138], ["C", 0.1663, 0.1658, 0.0128], ["C", 0.331, 0.4986, 0.0138], ["C", 0.4977, 0.8328, 0.0133], ["C", 0.4987, 0.3328, 0.014], ["C", 0.6644, 0.6672, 0.0117], ["C", 0.8319, 0.0026, 0.0133], ["C", 0.6618, 0.1674, 0.0144], ["C", 0.833, 0.5029, 0.0133], ["C", 0.997, 0.8337, 0.0123], ["C", 0.9992, 0.3347, 0.0144], ["Si", 0.1668, 0.6669, 0.0547], ["Si", 0.3332, 0.0, 0.0548], ["Si", 0.1666, 0.1662, 0.0544], ["Si", 0.3329, 0.4998, 0.0548], ["Si", 0.4995, 0.8331, 0.0547], ["Si", 0.4996, 0.333, 0.0549], ["Si", 0.6664, 0.6667, 0.054], ["Si", 0.8331, 0.0002, 0.0546], ["Si", 0.6652, 0.1666, 0.0551], ["Si", 0.8332, 0.5009, 0.0546], ["Si", 0.999, 0.8331, 0.0542], ["Si", 0.0001, 0.3336, 0.0552], ["C", 0.1667, 0.5, 0.0685], ["C", 0.3333, 0.8333, 0.0685], ["C", 0.1667, 1.0, 0.0685], ["C", 0.3333, 0.3333, 0.0685], ["C", 0.5, 0.6667, 0.0685], ["C", 0.5, 0.1667, 0.0685], ["C", 0.6667, 0.5, 0.0685], ["C", 0.8333, 0.8333, 0.0685], ["C", 0.6667, 1.0, 0.0685], ["C", 0.8333, 0.3333, 0.0685], ["C", 0.0, 0.6667, 0.0685], ["C", 0.0, 0.1667, 0.0685], ["Si", 0.1667, 0.5, 0.1097], ["Si", 0.3333, 0.8333, 0.1097], ["Si", 0.1667, 1.0, 0.1097], ["Si", 0.3333, 0.3333, 0.1097], ["Si", 0.5, 0.6667, 0.1097], ["Si", 0.5, 0.1667, 0.1097], ["Si", 0.6667, 0.5, 0.1097], ["Si", 0.8333, 0.8333, 0.1097], ["Si", 0.6667, 1.0, 0.1097], ["Si", 0.8333, 0.3333, 0.1097], ["Si", 0.0, 0.6667, 0.1097], ["Si", 0.0, 0.1667, 0.1097], ["C", 0.1667, 0.6667, 0.1235], ["C", 0.3333, 0.0, 0.1235], ["C", 0.1667, 0.1667, 0.1235], ["C", 0.3333, 0.5, 0.1235], ["C", 0.5, 0.8333, 0.1235], ["C", 0.5, 0.3333, 0.1235], ["C", 0.6667, 0.6667, 0.1235], ["C", 0.8333, 0.0, 0.1235], ["C", 0.6667, 0.1667, 0.1235], ["C", 0.8333, 0.5, 0.1235], ["C", 0.0, 0.8333, 0.1235], ["C", 0.0, 0.3333, 0.1235], ["Si", 0.1667, 0.6667, 0.1646], ["Si", 0.3333, 0.0, 0.1646], ["Si", 0.1667, 0.1667, 0.1646], ["Si", 0.3333, 0.5, 0.1646], ["Si", 0.5, 0.8333, 0.1646], ["Si", 0.5, 0.3333, 0.1646], ["Si", 0.6667, 0.6667, 0.1646], ["Si", 0.8333, 0.0, 0.1646], ["Si", 0.6667, 0.1667, 0.1646], ["Si", 0.8333, 0.5, 0.1646], ["Si", 0.0, 0.8333, 0.1646], ["Si", 0.0, 0.3333, 0.1646], ["C", 1.0, 0.5, 0.1782], ["C", 0.1667, 0.8333, 0.1782], ["C", 0.0, 0.0, 0.1782], ["C", 0.1667, 0.3333, 0.1782], ["C", 0.3333, 0.6667, 0.1782], ["C", 0.3333, 0.1667, 0.1782], ["C", 0.5, 0.5, 0.1782], ["C", 0.6667, 0.8333, 0.1782], ["C", 0.5, 1.0, 0.1782], ["C", 0.6667, 0.3333, 0.1782], ["C", 0.8333, 0.6667, 0.1782], ["C", 0.8333, 0.1667, 0.1782], ["Si", 1.0, 0.5, 0.2195], ["Si", 0.1667, 0.8333, 0.2195], ["Si", 0.0, 0.0, 0.2195], ["Si", 0.1667, 0.3333, 0.2195], ["Si", 0.3333, 0.6667, 0.2195], ["Si", 0.3333, 0.1667, 0.2195], ["Si", 0.5, 0.5, 0.2195], ["Si", 0.6667, 0.8333, 0.2195], ["Si", 0.5, 1.0, 0.2195], ["Si", 0.6667, 0.3333, 0.2195], ["Si", 0.8333, 0.6667, 0.2195], ["Si", 0.8333, 0.1667, 0.2195], ["C", 0.1667, 0.6667, 0.2332], ["C", 0.3333, 0.0, 0.2332], ["C", 0.1667, 0.1667, 0.2332], ["C", 0.3333, 0.5, 0.2332], ["C", 0.5, 0.8333, 0.2332], ["C", 0.5, 0.3333, 0.2332], ["C", 0.6667, 0.6667, 0.2332], ["C", 0.8333, 0.0, 0.2332], ["C", 0.6667, 0.1667, 0.2332], ["C", 0.8333, 0.5, 0.2332], ["C", 0.0, 0.8333, 0.2332], ["C", 0.0, 0.3333, 0.2332], ["H", 0.1667, 0.6667, 0.2565], ["H", 0.3333, 0.0, 0.2565], ["H", 0.1667, 0.1667, 0.2565], ["H", 0.3333, 0.5, 0.2565], ["H", 0.5, 0.8333, 0.2565], ["H", 0.5, 0.3333, 0.2565], ["H", 0.6667, 0.6667, 0.2565], ["H", 0.8333, 0.0, 0.2565], ["H", 0.6667, 0.1667, 0.2565], ["H", 0.8333, 0.5, 0.2565], ["H", 0.0, 0.8333, 0.2565], ["H", 0.0, 0.3333, 0.2565], ["O", 0.4164, 0.356, 0.7898], ["Y", 0.7967, 0.4422, 0.7301], ["Y", 0.324, 0.8217, 0.9373], ["O", 0.2071, 0.5201, 0.7897], ["Pr", 0.464, 0.6374, 0.6683], ["Pr", 0.9597, 0.2461, 0.8586], ["O", 0.8302, 0.6654, 0.9608], ["Pr", 0.7478, 0.9797, 0.8002], ["O", 0.1692, 0.8395, 0.9641], ["O", 0.4962, 0.8804, 0.6908], ["O", 0.4113, 0.9847, 0.9036], ["Pr", 0.5464, 0.9898, 0.7354], ["O", 0.6638, 0.8483, 0.9632], ["O", 0.1086, 0.6553, 0.9122], ["O", 0.2989, 0.7836, 0.7512], ["O", 0.8584, 0.1904, 0.6329], ["O", 0.8268, 0.6022, 0.8913], ["O", 0.7938, 0.7783, 0.7982], ["O", 0.1825, 0.9637, 0.6892], ["O", 0.6861, 0.3195, 0.631], ["Y", 0.735, 0.747, 0.732], ["O", 0.4809, 0.4788, 0.9642], ["O", 0.5261, 0.9824, 0.7933], ["Y", 0.0571, 0.6583, 0.8644], ["O", 0.5108, 0.7318, 0.8193], ["O", 0.1724, 0.3307, 0.6337], ["O", 0.6519, 0.8239, 0.6333], ["Y", 0.1391, 0.4731, 0.9328], ["O", 0.745, 0.0233, 0.8527], ["Pr", 0.589, 0.6638, 0.9314], ["O", 0.3497, 0.349, 0.6867], ["O", 0.159, 0.3308, 0.9646], ["Pr", 0.1668, 0.264, 0.796], ["O", 0.5886, 0.5478, 0.8483], ["O", 0.6703, 0.3462, 0.9648], ["O", 0.1456, 0.8278, 0.6329], ["O", 0.4282, 0.1278, 0.743], ["O", 0.3432, 0.1727, 0.6347], ["Pr", 0.9552, 0.4625, 0.7946], ["Y", 0.9365, 0.2076, 0.7338], ["Y", 0.1745, 0.16, 0.6647], ["O", 0.067, 0.8679, 0.86], ["O", 0.1786, 0.3123, 0.7446], ["Y", 0.5313, 0.1788, 0.9334], ["O", 0.763, 0.9702, 0.7471], ["O", 0.4803, 0.1708, 0.8454], ["O", 0.9899, 0.0027, 0.9628], ["O", 0.16, 0.0988, 0.9087], ["O", 0.4918, 0.9968, 0.9641], ["O", 0.7238, 0.2934, 0.9056], ["Pr", 0.175, 0.9065, 0.7385], ["O", 0.3321, 0.6832, 0.6338], ["O", 0.8047, 0.6356, 0.6324], ["Y", 0.3032, 0.2978, 0.9342], ["O", 0.4817, 0.3285, 0.9042], ["Y", 0.5684, 0.5853, 0.7992], ["Pr", 0.4166, 0.3506, 0.7338], ["O", 0.7186, 0.4031, 0.7749], ["Y", 0.0239, 0.8765, 0.8112], ["Pr", 0.9386, 0.7889, 0.6658], ["O", 0.9082, 0.432, 0.8458], ["Pr", 0.8487, 0.068, 0.9324], ["Y", 0.3248, 0.8658, 0.6598], ["Pr", 0.7645, 0.7958, 0.8634], ["Y", 0.0526, 0.3934, 0.6611], ["O", 0.9997, 0.4482, 0.7414], ["Pr", 0.7336, 0.0133, 0.6653], ["O", 0.3307, 0.6567, 0.9634], ["O", 0.3363, 0.5053, 0.9099], ["Pr", 0.2459, 0.1323, 0.8643], ["O", 0.9206, 0.2241, 0.7899], ["O", 0.0043, 0.2815, 0.9062], ["O", 0.9275, 0.7185, 0.7286], ["O", 0.9926, 0.9905, 0.6356], ["O", 0.5081, 0.9997, 0.6337], ["O", 0.218, 0.3394, 0.8483], ["O", 0.5513, 0.7669, 0.886], ["Y", 0.319, 0.7463, 0.8013], ["O", 0.8199, 0.1873, 0.9667], ["Y", 0.3844, 0.5679, 0.8629], ["Y", 0.2364, 0.5519, 0.7382], ["O", 0.9851, 0.1816, 0.6882], ["Pr", 0.5018, 0.1948, 0.7932], ["Y", 0.8406, 0.4912, 0.934], ["Y", 0.6526, 0.3905, 0.8713], ["O", 0.2305, 0.5653, 0.6908], ["O", 0.0003, 0.4998, 0.9649], ["O", 0.5098, 0.6055, 0.7495], ["O", 0.0086, 0.0615, 0.8302], ["O", 0.2863, 0.7145, 0.8525], ["O", 0.8183, 0.8546, 0.9102], ["Pr", 0.0251, 0.8615, 0.9269], ["O", 0.0028, 0.5121, 0.6328], ["O", 0.498, 0.5055, 0.6324], ["O", 0.7359, 0.8015, 0.6885], ["O", 0.3485, 0.1666, 0.9637], ["Pr", 0.5592, 0.3684, 0.6599], ["O", 0.1768, 0.034, 0.7818], ["Pr", 0.5018, 0.9451, 0.8622], ["O", 0.0889, 0.7092, 0.8098], ["O", 0.6444, 0.4841, 0.7075], ["O", 0.7419, 0.2152, 0.7171]]}, "definitions": "The barrier for holes is the channel's valence edge less the insulator's, and that for electrons is the insulator's conduction edge less the channel's. By our own rule, the glass's valence edge passes over one filled level for every 20 anions, which in oxides usually puts it 0.2 to 0.7 eV under the highest, and with nitrogen can put it further. Its conduction edge passes over up to as many empty levels that are spread over fewer than ten atoms.", "run_times": ["r²SCAN and HSE06 on the channel's crystal in our DFT code (8 atoms): 8 s on 16 vCPUs (Intel Xeon).", "melt, quench and vibrations of the glass with PET-MAD, 6 runs (95 atoms): 1,879 to 1,915 s each on 4 vCPUs (AMD EPYC).", "r²SCAN relaxation of the glass in our DFT code, 6 runs (95 atoms): 164 to 748 s each on 16 vCPUs (AMD EPYC, Intel Xeon).", "levels of the glass in our DFT code, once with HSE06 and twice with dielectric-dependent PBE0, 6 runs (95 atoms): 259 to 414 s each on 16 vCPUs (AMD EPYC).", "melt and quench of the insulator on the channel with PET-MAD, 10 runs (270 atoms): 901 to 5,745 s each on 16 vCPUs (AMD EPYC, Intel Xeon).", "r²SCAN relaxation of the stack in our DFT code, 10 runs (366 atoms): 202 to 767 s each on 16 vCPUs (AMD EPYC, Intel Xeon)."]}